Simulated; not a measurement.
{"formula": "Rb3Y2PuTe6", "space_group": "C2/m", "property": "orbital make-up of the electronic states", "method": {"name": "r²SCAN+rVV10, with Löwdin's projections of the states", "program": "our DFT code", "known_error": "In our tests on 61 crystals, our DFT code and VASP agreed within 0.05 eV on a centre and 1 point on a share nine times in ten, but another choice of orbitals often changes a share by 10 to 60% of itself, and typically moves a centre by 0.1 eV, or by 0.3 for an early metal's d and 0.7 for a metal's p."}, "notes": ["Our DFT code projects the states on free atoms' orbitals, made orthogonal by Löwdin's method, and our own script averages over energy, so counts and shares are approximate.", "A shell's centre is the mean energy of the middle 80% of its filled states, over all its element's atoms, and its marks are the means around their 10% and 90% points. Its count includes its share of the bonds, so a formally empty shell has one too.", "Energies are from the valence-band top, and states are counted down to −12 eV, or −17 for Rb 4p, Y 4d, Pu 6d, Te 5s and Te 5p. A shell may have gaps between its marks, so its centre is a mean and needn't be a level. Weight in a distant band can pull a mark far out, and the centre too.", "In reality the 5f states of Pu are much changed by spin–orbit coupling and by correlation, which are left out, so their figures are only a rough guide.", "The shares of the highest filled and the lowest empty state are means over any states that are degenerate with them. Those within 0.3 eV can differ, since a flatter band nearby can outweigh that state.", "The rest of the states lies in shells that aren't named, such as most elements' outer s, or in no orbital, as between the atoms. Most metals' empty p shells aren't projected on, so their neighbours' counts and shares take in part of that weight.", "The d shells of Y and Pu are wide enough to take in part of the neighbours' states, so their weight in the filled states can be too high.", "These states are calculated without spin–orbit coupling, which would split Rb 4p and Te 5p.", "The remaining notes are on the crystal's structure and ground state.", "A partly filled 5f shell has several states in r²SCAN, and a calculation can end in one that is up to 0.1 eV per atom above the lowest, with another gap and another ranking of the magnetic orders.", "With moments on an open 5f shell, the gap in r²SCAN+rVV10 was typically one to two thirds of HSE06's in our tests, both without spin–orbit coupling, which may narrow them.", "r²SCAN+rVV10 can choose the wrong magnetic order, or give one to a crystal that really has none."], "caution": "The crystal's structure or ground state is in some doubt; see the notes after the results.", "structure": {"cell": {"a": 7.838, "b": 13.609, "c": 8.811, "beta": 107.3}, "sites": [["Rb", "2a", 0, 0, 0], ["Rb", "4g", 0, 0.335, 0], ["Y", "4h", 0, 0.1669, 0.5], ["Pu", "2d", 0, 0.5, 0.5], ["Te", "4i", 0.2292, 0, 0.7021], ["Te", "8j", 0.2369, 0.3307, 0.7029]], "relaxed_in": "r²SCAN+rVV10", "starting_structure": "a calculated one from the Alexandria database"}, "values": {"filled_shells": {"Rb 4p": {"electrons_per_atom": 6.0, "centre_eV": -11.34, "lower_mark_eV": -11.5, "upper_mark_eV": -10.9}, "Y 4d": {"electrons_per_atom": 1.8, "centre_eV": null, "lower_mark_eV": null, "upper_mark_eV": -1.3}, "Pu 6d": {"electrons_per_atom": 2.1, "centre_eV": null, "lower_mark_eV": null, "upper_mark_eV": -1.4}, "Pu 5f": {"electrons_per_atom": 5.3, "centre_eV": -0.63, "lower_mark_eV": -1.6, "upper_mark_eV": -0.1}, "Te 5s": {"electrons_per_atom": 1.7, "centre_eV": -10.19, "lower_mark_eV": -11.0, "upper_mark_eV": -9.8}, "Te 5p": {"electrons_per_atom": 4.8, "centre_eV": -1.83, "lower_mark_eV": -2.9, "upper_mark_eV": -0.9}}, "shares_within_0.3_eV_of_the_valence_band_top_percent": {"Pu 5f": 81, "Te 5p": 16, "Y 4d": 1, "the rest": 1}, "shares_within_0.3_eV_of_the_conduction_band_bottom_percent": {"Pu 5f": 86, "Te 5p": 9, "Y 4d": 3, "the rest": 2}, "shares_of_the_highest_filled_state_percent": {"Te 5p": 68, "Pu 5f": 29, "Y 4d": 2, "the rest": 1}, "shares_of_the_lowest_empty_state_percent": {"Pu 5f": 89, "Y 4d": 5, "Te 5p": 4, "the rest": 1}}, "ground_state": {"method": "r²SCAN+rVV10", "program": "our DFT code", "energy_above_hull_meV_per_atom": 0, "magnetic_order": "antiferromagnetic"}, "notes_on_the_results": {"notes": ["Part of Y 4d lies far down, among the s bands, which pull its lower mark down to −8.5 eV, and can pull its centre too, which comes out at −2.47 eV, so neither is given as a value.", "Part of Pu 6d lies far down, among the s bands, which pull its lower mark down to −10.3 eV, and can pull its centre too, which comes out at −3.42 eV, so neither is given as a value.", "The highest energy at which Rb 4p holds most of the states is −11.18 eV, and the next band begins 0.25 eV above that.", "The remaining notes are on the crystal's structure and ground state.", "The ground state's moments on plutonium are the spins alone, without the orbital moments that spin–orbit coupling brings. The real moments on plutonium, and their order, may be quite different, or they may vanish.", "In its magnetic order, a distortion strains the crystal by up to 0.2%, which is averaged out in the structure that is given."]}, "run_times": {"this_property": ["Our DFT code, r²SCAN+rVV10 single point with density of states (24 atoms, 48 k-points, 245-point k-mesh for the density of states, spin-polarised): 9.8 min on 16 vCPUs (Intel Xeon)."]}}